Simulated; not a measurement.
{"material": "amorphous Ta₅₂Ba₁₉Ti₁₇W₁₂ oxide", "nominal_atomic_percent": {"Ba": 5.96, "O": 68.65, "Ta": 16.3, "Ti": 5.33, "W": 3.76}, "how_its_cells_were_made": "The learned potential PET-MAD-S 1.6 cooled 6 melts of about 98 atoms (starting temperature 4000 to 4400 K) at 88 to 98 K/ps, with its pressure corrected to DFT's, to 45% of their starting temperature, and then to 300 K in a few ps. VASP, in r²SCAN+rVV10 without spin, then relaxed each glass's atoms and volume at 0 K. Springs kept the hot anions from pairing. So fast a quench leaves more disorder than a real glass has, and the composition may really crystallise or unmix.", "cells": 6, "density": {"method": "The volume that VASP's r²SCAN+rVV10 gave after the learned potential's quench.", "known_error": "It was 4% from the measured density (root mean square) in 45 oxide glasses and dense films.", "g_per_cm3": 6.5}, "thermal_conductivity": {"method": "Calculated by the harmonic theory of Allen and Feldman, in r²SCAN+rVV10 without spin, by our plane-wave PAW DFT code. That relaxed each cell's atoms again at its volume, to 0.003 eV/Å, and found its force constants by perturbation theory, at 500 eV and Γ. They were interpolated to 4×4×4 wavevectors, with the long-ranged forces of the Born charges. A mode's diffusivity sums its couplings to the others by the heat flux, and we gave that sum's delta function a Gaussian's standard deviation of 1 to 1.1 meV, which is four spacings of the lower half of the modes. The modes have Bose–Einstein statistics, and the structure is frozen at every temperature. Anharmonicity, the long free paths of sound waves, any electrons' heat and a film's interfaces are left out.", "known_error": "It usually reads low, and it failed its check on films. For about 55 bulk oxide glasses at room temperature, it gave a median 0.8 of the measured value, and 0.65 to 1.1 for eight in ten. About a quarter of those were measured as diffusivities, which we multiplied by our own heat capacities. For 19 oxide and nitride films the median was 0.8 too, but that range was 0.5 to 1.6, and it predicted the changes between one laboratory's films no better than assuming none. In–Zn and In–Ga–Zn oxides read 0.45 to 0.75, and no oxide of Hf or Zr could be checked. Other temperatures are nearly unchecked, and the cold values can be much lower still, as Si₃N₄'s was at 100 K.", "numerical_tests": "In tests on three to fourteen oxide cells each, other k-points, a higher cutoff or HSE06 moved the value at 300 K by under 2%. Twice the atoms moved Al₂O₃'s by 2%, and SiO₂'s by −1 ± 8%. VASP's force constants, with our own sum, agreed within 3% in two cells.", "cautions": ["Some of these results are doubtful; see the notes after them."], "at_300_k_w_per_m_k": 0.574, "its_standard_error_over_the_cells": 0.006, "by_cell_at_300_k_w_per_m_k": {"1": 0.578, "2": 0.548, "3": 0.584, "4": 0.588, "5": 0.569, "6": 0.576}, "thermal_diffusivity_at_300_k_mm2_per_s": 0.276, "by_temperature_w_per_m_k": {"100 K": 0.31, "150 K": 0.408, "200 K": 0.48, "250 K": 0.534, "300 K": 0.574, "400 K": 0.627, "500 K": 0.658, "600 K": 0.677}, "notes_on_the_results": {"cautions": ["In cells 1 and 5, some interpolated modes away from Γ are imaginary, and are left out."]}}, "minimum_thermal_conductivity": {"method": "Cahill and Pohl's formula, for comparison, with the speeds of sound from Voigt's averages of VASP's r²SCAN+rVV10 elastic constants. For those a learned potential proposed how the ions follow a strain.", "known_error": "For about 75 oxides and nitrides, the value at 300 K was a median 1.0 times the measured one, and 0.7 to 1.6 for eight in ten. Such cells' Young's moduli average about a fifth under the measured ones, so the speeds are probably a tenth low.", "longitudinal_and_transverse_speeds_km_per_s": [3.79, 2.05], "at_300_k_w_per_m_k": 0.68, "at_high_temperature_w_per_m_k": 0.72}, "thermodynamics": {"method": "Our harmonic sums over the same r²SCAN+rVV10 modes of our DFT code, at constant volume.", "known_error": "They weren't checked against measurements. They leave out anharmonicity, expansion, the glass transition and the configurational entropy.", "heat_capacity_j_per_g_k": {"100 K": 0.148, "150 K": 0.209, "200 K": 0.257, "250 K": 0.293, "300 K": 0.32, "400 K": 0.357, "500 K": 0.378, "600 K": 0.392}, "vibrational_entropy_at_300_k_j_per_k_and_mole_of_atoms": 21.7, "zero_point_energy_mev_per_atom": 69.5}, "vibrations": {"method": "Our sums over the same harmonic r²SCAN+rVV10 modes and Allen–Feldman diffusivities of our DFT code, with the cells pooled. A participation ratio is 1 where all atoms share a mode's energy equally.", "known_error": "They weren't checked against measurements. In four cells of various glasses, VASP's wavenumbers agreed within about 5 cm⁻¹ (root mean square). So small a cell describes the lowest band poorly, and overstates a localised mode's participation ratio.", "columns": ["per cent of the modes", "their mean diffusivity in mm²/s", "per cent of the conductivity at 300 K", "their mean participation ratio at Γ", "per cent of the infrared intensity at Γ, by the Born charges of every cell"], "by_wavenumber_per_cm": {"0 to 100": [13.8, 0.421, 28.0, 0.22, 1.1], "100 to 200": [17.8, 0.27, 22.4, 0.34, 4.8], "200 to 300": [15.6, 0.258, 17.4, 0.37, 12.4], "300 to 400": [13.5, 0.249, 13.0, 0.34, 14.1], "400 to 500": [11.0, 0.179, 6.6, 0.24, 12.3], "500 to 600": [7.1, 0.186, 3.7, 0.17, 17.0], "600 to 700": [7.4, 0.232, 3.9, 0.18, 20.0], "700 to 800": [4.8, 0.306, 2.7, 0.19, 10.7], "800 to 900": [5.1, 0.252, 1.8, 0.19, 5.4], "900 to 1000": [3.8, 0.111, 0.5, 0.1, 2.2], "1000 to 1100": [0.1, 0.001, 0.0, 0.04, 0.0]}}, "dielectric_response": {"method": "Perturbation theory in r²SCAN+rVV10 by our DFT code, on a shifted 2×2×2 mesh, with the ions' part from the harmonic modes at Γ. One soft mode can dominate that part in a cell, so these are medians over every cell.", "known_error": "These weren't themselves checked against measurements. In 356 oxide cells both constants were a median 2% above those of a method in VASP, whose static constant erred by about 25% against measured oxides. That one was 1.6 to 1.8 times too high for five of nine films with much La or Zr, and only 0.4 to 0.6 of the four highest measured constants, those of Nb₂O₅, SrTa₂O₆, LaLuO₃ and a bismuth borate.", "electronic_dielectric_constant": 3.98, "static_dielectric_constant": 17.7, "mean_born_charges_e": {"Ba": 2.93, "O": -2.3, "Ta": 5.84, "Ti": 4.66, "W": 5.56}}, "run_times": ["r²SCAN+rVV10 relaxation, perturbation theory with a field and Allen–Feldman sums in our DFT code, 6 runs (97 to 99 atoms): 540 to 755 s each on 16 vCPUs (AMD EPYC)."]}